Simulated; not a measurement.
{"formula": "K3La2HoTe6", "space_group": "C2/m", "property": "orbital make-up of the electronic states", "method": {"name": "r²SCAN+rVV10, with Löwdin's projections of the states", "program": "our DFT code", "known_error": "In our tests on 61 crystals, our DFT code and VASP agreed within 0.05 eV on a centre and 1 point on a share nine times in ten, but another choice of orbitals often changes a share by 10 to 60% of itself, and typically moves a centre by 0.1 eV, or by 0.3 for an early metal's d and 0.7 for a metal's p."}, "notes": ["Our DFT code projects the states on free atoms' orbitals, made orthogonal by Löwdin's method, and our own script averages over energy, so counts and shares are approximate.", "A shell's centre is the mean energy of the middle 80% of its filled states, over all its element's atoms, and its marks are the means around their 10% and 90% points. Its count includes its share of the bonds, so a formally empty shell has one too.", "Energies are from the valence-band top, and states are counted down to −12 eV, or −17 for K 3p, La 5d, Ho 5d, Te 5s and Te 5p. A shell may have gaps between its marks, so its centre is a mean and needn't be a level. Weight in a distant band can pull a mark far out, and the centre too.", "The shares of the highest filled and the lowest empty state are means over any states that are degenerate with them. Those within 0.3 eV can differ, since a flatter band nearby can outweigh that state.", "The rest of the states lies in shells that aren't named, such as most elements' outer s, or in no orbital, as between the atoms. Most metals' empty p shells aren't projected on, so their neighbours' counts and shares take in part of that weight.", "The d shells of La and Ho are wide enough to take in part of the neighbours' states, so their weight in the filled states can be too high.", "The f shell of La is empty in the free atom, so its count is mixed in from other states, and its weight in the filled states depends much on the projection.", "r²SCAN puts the empty f levels of La too low, so their share of the lowest empty states can be too high.", "These states are calculated without spin–orbit coupling, which would split Te 5p.", "The remaining notes are on the crystal's structure and ground state.", "Ho is calculated as trivalent, with its 4f electrons held in the core, so their moment and levels are left out. Its PAW file is pslibrary's, regenerated with an added f projector that was set by agreement with VASP.", "The gap in r²SCAN+rVV10 is typically 20 to 30% too narrow, by our tests.", "With spin–orbit coupling a gap in r²SCAN+rVV10 is usually too narrow, so it needn't be nearer the real one than the gap without.", "The ground state's values with spin–orbit coupling are our DFT code's without it, plus the changes that VASP finds in r²SCAN, since our DFT code can't add it with our PAW files that hold 4f electrons in the core."], "caution": "The crystal's structure or ground state is in some doubt; see the notes after the results.", "values": {"filled_shells": {"K 3p": {"electrons_per_atom": 6.0, "centre_eV": -13.51, "lower_mark_eV": -13.6, "upper_mark_eV": -13.5}, "La 5d": {"electrons_per_atom": 1.8, "centre_eV": null, "lower_mark_eV": null, "upper_mark_eV": -1.0}, "La 4f": {"electrons_per_atom": 0.2, "centre_eV": -0.8, "lower_mark_eV": -2.9, "upper_mark_eV": -0.3}, "Ho 5d": {"electrons_per_atom": 1.8, "centre_eV": null, "lower_mark_eV": null, "upper_mark_eV": -1.1}, "Te 5s": {"electrons_per_atom": 1.7, "centre_eV": -9.78, "lower_mark_eV": -10.1, "upper_mark_eV": -9.6}, "Te 5p": {"electrons_per_atom": 4.8, "centre_eV": -1.38, "lower_mark_eV": -2.4, "upper_mark_eV": -0.5}}, "shares_within_0.3_eV_of_the_valence_band_top_percent": {"Te 5p": 90, "La 4f": 5, "La 5d": 2, "Ho 5d": 1, "the rest": 2}, "shares_within_0.3_eV_of_the_conduction_band_bottom_percent": {"La 5d": 56, "Ho 5d": 20, "Te 5p": 7, "La 4f": 3, "the rest": 14}, "shares_of_the_highest_filled_state_percent": {"Te 5p": 92, "La 4f": 7, "the rest": 1}, "shares_of_the_lowest_empty_state_percent": {"La 5d": 57, "Ho 5d": 22, "Te 5p": 6, "the rest": 15}}, "structure": {"cell": {"a": 7.972, "b": 13.81, "c": 8.513, "beta": 108.23}, "sites": [["K", "2a", 0, 0, 0], ["K", "4g", 0, 0.3297, 0], ["La", "4h", 0, 0.1662, 0.5], ["Ho", "2d", 0, 0.5, 0.5], ["Te", "4i", 0.2522, 0, 0.7177], ["Te", "8j", 0.2325, 0.3395, 0.7166]], "relaxed_in": "r²SCAN+rVV10", "starting_structure": "a calculated one from the Alexandria database"}, "ground_state": {"method": "r²SCAN+rVV10", "program": "our DFT code", "energy_above_hull_meV_per_atom": 6, "magnetic_order_without_4f_moments": "none"}, "notes_on_the_results": {"notes": ["Part of La 5d lies far down, among the s bands, which pull its lower mark down to −8.4 eV, and can pull its centre too, which comes out at −2.17 eV, so neither is given as a value.", "Part of Ho 5d lies far down, among the s bands, which pull its lower mark down to −8.6 eV, and can pull its centre too, which comes out at −2.18 eV, so neither is given as a value.", "The highest energy at which K 3p holds most of the states is −13.42 eV, and the next band begins 3.00 eV above that.", "The remaining notes are on the crystal's structure and ground state.", "The ground state's band edges weren't searched for again with spin–orbit coupling, so its gap with that may be too wide."]}, "run_times": {"this_property": ["Our DFT code, r²SCAN+rVV10 single point with density of states (12 atoms, 48 k-points, 567-point k-mesh for the density of states): 63 s on 16 vCPUs (Intel Xeon)."]}}